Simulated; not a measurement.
{"subject": "A step of wet etching: the Si–O bond of SiF₂–O in the ring SiF₂O(SiH₂O), attacked in water by HF₂⁻, with 3 further water molecules", "context": "The cluster is a free molecule that stands for one site of strained SiO₂, with no lattice to hold it. The etchant is met in buffered and dilute HF. Clusters and etchants are crossed systematically, so this needn't be a workable etch, and one step's rate isn't a film's etch rate.", "cluster_smiles": "F[Si:1]1(F)O[SiH2][O:2]1", "etchant_smiles": "[F-:3].F", "numbered_atoms": "1 is the centre, 2 leaves it, and 3 or an atom like it attacks. Protons on N, O, S and halogens are free to move, so the names are of the starting forms.", "total_charge": -1, "method": {"search": "A learned potential (OrbMol-v2), with a correction for the solvent that we fitted to DFT, searched at random for the complexes, intermediates and saddles, with protons passing directly or by way of the other molecules. It kept only paths on which the named etchant breaks the named bond, though a water may bind the centre too, and which leave the cluster's other bonds whole. So an attack by another of the molecules, on another bond or on a capping group may be faster. Most of that search ran on a quicker network that we taught to copy the potential, which then refined the lowest. All structures are closed shells, so no path by way of radicals, or of the solid's own electrons and holes, was searched.", "structures_and_vibrations": "B3LYP-D4 in PySCF, in a C-PCM continuum of water with SMD's radii (but at least 2 Å for metals), then converged the lowest candidates, followed each saddle downhill to both its ends by relaxations in short steps, and gave the vibrations, by differences of its forces. Its basis is def2-SVP on H to F, and def2-TZVP on heavier atoms without the main groups' f functions, with diffuse functions on N, chalcogens and halogens. Every structure, vibration and energy here is from DFT or beyond. ", "energies": "Final energies are single points by PySCF, in the def2-TZVPD basis with density fitting, in SMD's continuum of water at 25 °C, with SMD18's radii for Br and I and at least 2 Å for each metal. Elements past Kr have def2's scalar-relativistic core potentials, and there is no other relativity, no spin–orbit coupling and no counterpoise correction. The second continuum is C-PCM, with 1.2 times the van der Waals radii (1.32 Å for H, and at least 2.4 Å for metals) and no surface tensions. The values in a vacuum are on the same structures. There most ions with two or more negative charges don't bind their last electrons, which only the basis holds in. CCSD(T) is a composite estimate of its basis limit in a vacuum, with ωB97M-V's solvation energy added: Hartree–Fock in quadruple zeta, MP2's correlation extrapolated from triple and quadruple zeta (both by PySCF), and Psi4's DLPNO-CCSD(T) less its local MP2 in triple zeta, with its normal cut-offs, but for a tight one on pairs and looser ones on triples. The bases are jun-cc-pV(n+d)Z for H, B to F and Al to Cl, cc-pwCVnZ for the d block, and aug-cc-pwCVnZ less its highest diffuse shell for the heavier p block, with core potentials from Cu on. The d block's outer cores and the heavier p block's d shells are correlated, and other cores are frozen. On 14 small reactions of ours, the local approximation was 0.014 eV (0.6% of their mean size) from canonical CCSD(T) on average, and at most 0.04 eV (3%), and bound every complex a little too weakly.", "charges_and_bond_orders": "Charges, Wiberg's bond orders (both in intrinsic atomic orbitals) and frontier levels are ωB97M-V's in SMD. Atoms are numbered by their lines in that point's own structure, and angles are in degrees.", "free_energies": "A free energy adds to each method's energy the zero-point and thermal terms of a rigid rotor and harmonic oscillator, with Grimme's free-rotor entropy for soft modes, at 1 mol/L. Each state is the lowest arrangement that was found for it, with no symmetry number or entropy of conformers, so values are for one bond. Changes of conformer and of hydrogen bonds, the moves of protons away from an intermediate's centre or within the reactants' and products' complexes, and a metal's uptake of water are all taken to be fast.", "barriers_and_rates": "The barrier is the largest rise in free energy along the path, from the separate reactants, their complex, or any intermediate that is reached before that rise's top. B3LYP-D4, with estimated thermal terms, judges which minima off the path are so reached. But where such a minimum seemed deep enough to raise the barrier, and its way in lay within about 30 kJ/mol of that top, ωB97M-V at 25 °C settles it for all methods. Every method's barrier is along the path that is lowest by ωB97M-V, which needn't be its own lowest. Rates are Eyring's, with no tunnelling or recrossing. The continuum is that of pure water at 25 °C at every temperature, which is a rough stand-in for a hot or concentrated bath, and its own entropy is counted in the energy. Bringing molecules together costs a gas's entropy here, so a barrier from the separate reactants probably grows too fast with temperature, by roughly 15 kJ/mol in 100 K, and these rates give no reliable activation energy."}, "known_errors": "These calculations missed their check against measurements, in every method. On 31 measured rates of molecules in water, ωB97M-V's barriers are 13 kJ/mol (17%) off on average, which is over a hundredfold in rate. It orders 49 of 53 clearly different pairs of molecules' rates rightly, but its differences are about as far off as the measured ones are large. Against 19 etch rates of Si, Ge and their compounds, each taken as one site's barrier, it's 27 kJ/mol (30%) off, and orders only 16 of 21 clear pairs rightly, so it doesn't predict selectivities. Its 22 activation energies are 30 kJ/mol (51%) too low on average. No molecule tested an oxidation, fluoride's attack on Si, or any bond of Si or Ge but Si–O, and nothing tested HfO₂, ZrO₂, a low-k film or any III–V compound but AlN. For Si–O bonds, ωB97M-V's barriers are 13 kJ/mol (19%) too high on average for four methylsiloxanes with H₃O⁺ and OH⁻, but 30 (30%) too low against six etch rates of silica. In our own tests, three new searches in place of the one, with an earlier and less thorough way of following them up, moved 102 barriers by 4 kJ/mol (6%) on average, 13 of them by over 10, and by at most 26. Converging and vibrating the structures again in a triple-zeta basis on every atom moved 21 smaller cases' barriers by 1.2 kJ/mol (1.4%) on average, and by at most 4. The forces leave out the grid's response. Adding it, on a finer grid, moved 34 structures' free energies by 0.3 kJ/mol on average (0.4% of a typical barrier), and by at most 3.", "separate_reactants": {"about": "The zero of every level is the cluster alone at 1 mol/L, and the etchant together with its waters at 1 mol/L, each in the continuum. The etchant's waters are arranged as in a further search, for forms with fewer hydrogen bonds, whose softer vibrations lower the free energy. ", "cluster": {"centre": "Si2", "centre's_charge": 2.08, "centre's_neighbours": [{"atoms": "Si2–O6", "group": "O(Si), which leaves", "length_ang": 1.643, "bond_order": 0.72, "charge": -1.04, "hydrogen_bonds_accepted": 0}, {"atoms": "Si2–F1", "group": "F", "length_ang": 1.581, "bond_order": 0.68, "charge": -0.55, "hydrogen_bonds_accepted": 0, "angle_from_the_leaving_atom": 115}, {"atoms": "Si2–F3", "group": "F", "length_ang": 1.581, "bond_order": 0.68, "charge": -0.55, "hydrogen_bonds_accepted": 0, "angle_from_the_leaving_atom": 115}, {"atoms": "Si2–O4", "group": "O(Si)", "length_ang": 1.643, "bond_order": 0.72, "charge": -1.04, "hydrogen_bonds_accepted": 0, "angle_from_the_leaving_atom": 91}], "highest_filled_eV": -11.884, "lowest_empty_eV": 0.687}, "etchant_with_its_waters": {"molecules": "HF₂⁻ + 3 H₂O", "highest_filled_eV": -11.33, "imaginary_modes_counted_as_real_per_cm": ["52i"]}}, "mechanism": "associative: the centre takes a new group, and the bond breaks afterwards", "lowest_path_found": [{"point": "the reactants' complex", "molecules": "Si₂H₂O₂F₂ + HF₂⁻ + 3 H₂O", "free_energy_at_25_C_kJ_per_mol": {"ωB97M-V": 34.4, "PBE0-D3(BJ)": 36.2, "r²SCAN-D4": 28.6, "LC-ωPBE-D3(BJ)": 39.7, "CCSD(T)": 39.3, "ωB97M-V in C-PCM": 38.2}, "energy_without_thermal_terms_by_ωB97M-V_kJ_per_mol": -27.0, "centre": "Si2", "centre's_charge": 2.06, "centre's_neighbours": [{"atoms": "Si2–O6", "group": "O(Si), which leaves", "length_ang": 1.646, "bond_order": 0.71, "charge": -1.02, "hydrogen_bonds_accepted": 1}, {"atoms": "Si2–F1", "group": "F", "length_ang": 1.585, "bond_order": 0.67, "charge": -0.55, "hydrogen_bonds_accepted": 0, "angle_from_the_leaving_atom": 114}, {"atoms": "Si2–F3", "group": "F", "length_ang": 1.577, "bond_order": 0.68, "charge": -0.55, "hydrogen_bonds_accepted": 0, "angle_from_the_leaving_atom": 117}, {"atoms": "Si2–O4", "group": "O(Si)", "length_ang": 1.641, "bond_order": 0.73, "charge": -1.04, "hydrogen_bonds_accepted": 0, "angle_from_the_leaving_atom": 91}]}, {"point": "held point 1", "what": "No lower saddle was found for this part, in which Si2–O11 forms. In its place this is the structure relaxed with Si2–O11 held apart, from which DFT falls to the bonded side when it's let go.", "force_left_on_that_bond_eV_per_ang": 0.1, "free_energy_at_25_C_kJ_per_mol": {"ωB97M-V": 38.1, "PBE0-D3(BJ)": 38.8, "r²SCAN-D4": 32.1, "LC-ωPBE-D3(BJ)": 42.5, "CCSD(T)": 43.5, "ωB97M-V in C-PCM": 39.6}, "energy_without_thermal_terms_by_ωB97M-V_kJ_per_mol": -27.8, "centre": "Si2", "centre's_charge": 2.06, "centre's_neighbours": [{"atoms": "Si2–O6", "group": "O(Si), which leaves", "length_ang": 1.647, "bond_order": 0.72, "charge": -1.04, "hydrogen_bonds_accepted": 0}, {"atoms": "Si2–F1", "group": "F", "length_ang": 1.58, "bond_order": 0.68, "charge": -0.55, "hydrogen_bonds_accepted": 0, "angle_from_the_leaving_atom": 114}, {"atoms": "Si2–F3", "group": "F", "length_ang": 1.577, "bond_order": 0.68, "charge": -0.55, "hydrogen_bonds_accepted": 0, "angle_from_the_leaving_atom": 114}, {"atoms": "Si2–O4", "group": "O(Si)", "length_ang": 1.647, "bond_order": 0.71, "charge": -1.02, "hydrogen_bonds_accepted": 1, "angle_from_the_leaving_atom": 91}, {"atoms": "Si2–O11", "group": "OH₂", "length_ang": 3.367, "bond_order": 0.03, "charge": -0.83, "hydrogen_bonds_accepted": 0, "angle_from_the_leaving_atom": 167}]}, {"point": "intermediate 1", "what": "an adduct", "molecules": "Si₂H₄O₃F₂ + HF₂⁻ + 2 H₂O", "free_energy_at_25_C_kJ_per_mol": {"ωB97M-V": -24.3, "PBE0-D3(BJ)": -31.9, "r²SCAN-D4": -40.3, "LC-ωPBE-D3(BJ)": -28.7, "CCSD(T)": -13.8, "ωB97M-V in C-PCM": -26.6}, "energy_without_thermal_terms_by_ωB97M-V_kJ_per_mol": -89.9, "centre": "Si2", "centre's_charge": 1.97, "centre's_neighbours": [{"atoms": "Si2–O6", "group": "O(Si), which leaves", "length_ang": 1.704, "bond_order": 0.66, "charge": -1.05, "hydrogen_bonds_accepted": 0}, {"atoms": "Si2–F1", "group": "F", "length_ang": 1.671, "bond_order": 0.54, "charge": -0.63, "hydrogen_bonds_accepted": 0, "angle_from_the_leaving_atom": 92}, {"atoms": "Si2–F3", "group": "F", "length_ang": 1.632, "bond_order": 0.6, "charge": -0.6, "hydrogen_bonds_accepted": 0, "angle_from_the_leaving_atom": 121}, {"atoms": "Si2–O4", "group": "O(Si)", "length_ang": 1.785, "bond_order": 0.54, "charge": -1.08, "hydrogen_bonds_accepted": 0, "angle_from_the_leaving_atom": 84}, {"atoms": "Si2–O11", "group": "OH₂", "length_ang": 1.709, "bond_order": 0.58, "charge": -0.74, "hydrogen_bonds_accepted": 0, "angle_from_the_leaving_atom": 125}], "imaginary_modes_counted_as_real_per_cm": ["5i"]}, {"point": "saddle 1", "what": "Between the two ends of its descents, H14 moves from F7 to F8 and H19 moves from O11 to O10.", "unstable_mode_per_cm": "484i", "that_mode_mostly_changes": ["O11–H19", "O10–H19"], "free_energy_at_25_C_kJ_per_mol": {"ωB97M-V": -22.2, "PBE0-D3(BJ)": -30.2, "r²SCAN-D4": -39.8, "LC-ωPBE-D3(BJ)": -26.7, "CCSD(T)": -9.5, "ωB97M-V in C-PCM": -22.2}, "energy_without_thermal_terms_by_ωB97M-V_kJ_per_mol": -85.5, "centre": "Si2", "centre's_charge": 1.96, "centre's_neighbours": [{"atoms": "Si2–O6", "group": "O(Si), which leaves", "length_ang": 1.799, "bond_order": 0.52, "charge": -1.09, "hydrogen_bonds_accepted": 0}, {"atoms": "Si2–F1", "group": "F", "length_ang": 1.678, "bond_order": 0.53, "charge": -0.64, "hydrogen_bonds_accepted": 0, "angle_from_the_leaving_atom": 175}, {"atoms": "Si2–F3", "group": "F", "length_ang": 1.637, "bond_order": 0.59, "charge": -0.6, "hydrogen_bonds_accepted": 0, "angle_from_the_leaving_atom": 92}, {"atoms": "Si2–O4", "group": "O(Si)", "length_ang": 1.709, "bond_order": 0.65, "charge": -1.06, "hydrogen_bonds_accepted": 0, "angle_from_the_leaving_atom": 83}, {"atoms": "Si2–O11", "group": "OH", "length_ang": 1.687, "bond_order": 0.63, "charge": -0.8, "hydrogen_bonds_accepted": 1, "angle_from_the_leaving_atom": 91}], "other_changing_bonds": [{"atoms": "F7–H14", "length_ang": 1.097, "bond_order": 0.45}, {"atoms": "F8–H14", "length_ang": 1.192, "bond_order": 0.36}, {"atoms": "O10–H19", "length_ang": 1.192, "bond_order": 0.43}, {"atoms": "O11–H19", "length_ang": 1.217, "bond_order": 0.4}]}, {"point": "intermediate 2", "what": "an adduct", "molecules": "Si₂H₃O₃F₂⁻ + 2 HF + 2 H₂O", "free_energy_at_25_C_kJ_per_mol": {"ωB97M-V": -43.6, "PBE0-D3(BJ)": -47.3, "r²SCAN-D4": -56.9, "LC-ωPBE-D3(BJ)": -42.5, "CCSD(T)": -34.5, "ωB97M-V in C-PCM": -48.2}, "energy_without_thermal_terms_by_ωB97M-V_kJ_per_mol": -111.5, "centre": "Si2", "centre's_charge": 1.96, "centre's_neighbours": [{"atoms": "Si2–O6", "group": "O(Si), which leaves", "length_ang": 1.968, "bond_order": 0.37, "charge": -0.97, "hydrogen_bonds_accepted": 1}, {"atoms": "Si2–F1", "group": "F", "length_ang": 1.641, "bond_order": 0.57, "charge": -0.58, "hydrogen_bonds_accepted": 1, "angle_from_the_leaving_atom": 88}, {"atoms": "Si2–F3", "group": "F", "length_ang": 1.66, "bond_order": 0.55, "charge": -0.63, "hydrogen_bonds_accepted": 0, "angle_from_the_leaving_atom": 172}, {"atoms": "Si2–O4", "group": "O(Si)", "length_ang": 1.687, "bond_order": 0.67, "charge": -1.04, "hydrogen_bonds_accepted": 0, "angle_from_the_leaving_atom": 79}, {"atoms": "Si2–O10", "group": "OH", "length_ang": 1.635, "bond_order": 0.77, "charge": -0.92, "hydrogen_bonds_accepted": 0, "angle_from_the_leaving_atom": 93}]}, {"point": "saddle 2", "what": "Between the two ends of its descents, Si2–F8 forms, Si2–O6 breaks, H14 moves from F7 to O6, H15 moves from O11 to O9, H17 moves from F8 to O11 and H20 moves from O9 to F7.", "unstable_mode_per_cm": "216i", "that_mode_mostly_changes": ["O11–H17", "F8–H17", "Si2–F8"], "free_energy_at_25_C_kJ_per_mol": {"ωB97M-V": -8.3, "PBE0-D3(BJ)": -4.6, "r²SCAN-D4": -20.6, "LC-ωPBE-D3(BJ)": -5.9, "CCSD(T)": 9.7, "ωB97M-V in C-PCM": -6.1}, "energy_without_thermal_terms_by_ωB97M-V_kJ_per_mol": -77.9, "centre": "Si2", "centre's_charge": 1.92, "centre's_neighbours": [{"atoms": "Si2–O6", "group": "O(Si), which leaves", "length_ang": 1.838, "bond_order": 0.46, "charge": -0.96, "hydrogen_bonds_accepted": 1}, {"atoms": "Si2–F1", "group": "F", "length_ang": 1.671, "bond_order": 0.54, "charge": -0.63, "hydrogen_bonds_accepted": 0, "angle_from_the_leaving_atom": 167}, {"atoms": "Si2–F3", "group": "F", "length_ang": 1.669, "bond_order": 0.54, "charge": -0.63, "hydrogen_bonds_accepted": 0, "angle_from_the_leaving_atom": 96}, {"atoms": "Si2–O4", "group": "O(Si)", "length_ang": 1.764, "bond_order": 0.57, "charge": -1.06, "hydrogen_bonds_accepted": 0, "angle_from_the_leaving_atom": 80}, {"atoms": "Si2–F8", "group": "F", "length_ang": 2.169, "bond_order": 0.21, "charge": -0.55, "hydrogen_bonds_accepted": 1, "angle_from_the_leaving_atom": 85}, {"atoms": "Si2–O10", "group": "OH", "length_ang": 1.693, "bond_order": 0.66, "charge": -0.94, "hydrogen_bonds_accepted": 0, "angle_from_the_leaving_atom": 89}], "other_changing_bonds": [{"atoms": "O6–H14", "length_ang": 1.282, "bond_order": 0.34}, {"atoms": "F7–H14", "length_ang": 1.074, "bond_order": 0.47}, {"atoms": "F8–H17", "length_ang": 1.135, "bond_order": 0.41}, {"atoms": "O11–H17", "length_ang": 1.214, "bond_order": 0.41}]}, {"point": "the products' complex", "molecules": "Si₂H₃O₂F₄⁻ + 3 H₂O", "free_energy_at_25_C_kJ_per_mol": {"ωB97M-V": -135.8, "PBE0-D3(BJ)": -128.2, "r²SCAN-D4": -142.4, "LC-ωPBE-D3(BJ)": -125.4, "CCSD(T)": -135.0, "ωB97M-V in C-PCM": -138.4}, "energy_without_thermal_terms_by_ωB97M-V_kJ_per_mol": -218.5, "centre": "Si2", "centre's_charge": 2.05, "centre's_neighbours": [{"atoms": "Si2–O6", "group": "OH(Si), which leaves", "length_ang": 3.845, "bond_order": 0, "charge": -0.91, "hydrogen_bonds_accepted": 1}, {"atoms": "Si2–F1", "group": "F", "length_ang": 1.646, "bond_order": 0.58, "charge": -0.59, "hydrogen_bonds_accepted": 1}, {"atoms": "Si2–F3", "group": "F", "length_ang": 1.636, "bond_order": 0.6, "charge": -0.6, "hydrogen_bonds_accepted": 0}, {"atoms": "Si2–O4", "group": "O(Si)", "length_ang": 1.647, "bond_order": 0.69, "charge": -1.03, "hydrogen_bonds_accepted": 0}, {"atoms": "Si2–F7", "group": "F", "length_ang": 1.682, "bond_order": 0.53, "charge": -0.64, "hydrogen_bonds_accepted": 0}, {"atoms": "Si2–F8", "group": "F", "length_ang": 1.716, "bond_order": 0.49, "charge": -0.62, "hydrogen_bonds_accepted": 1}]}], "barrier": {"at_25_C_kJ_per_mol": {"ωB97M-V": 38.1, "PBE0-D3(BJ)": 42.7, "r²SCAN-D4": 36.3, "LC-ωPBE-D3(BJ)": 42.5, "CCSD(T)": 44.1, "ωB97M-V in C-PCM": 42.1}, "range_over_the_methods_kJ_per_mol": 7.8, "that_range_as_percent_of_ωB97M-V's_barrier": 20, "by_ωB97M-V_it_runs": "from the separate reactants to held point 1", "its_parts_by_ωB97M-V_kJ_per_mol": {"energy_in_a_vacuum": -41.3, "the_continuum": 13.6, "zero_point_energy": 7.2, "thermal_enthalpy": -2.7, "minus_T_times_entropy": 61.4}, "the_same_rise_by_the_structures'_B3LYP-D4_kJ_per_mol": 35.4}, "rates": [{"celsius": 25, "barrier_by_ωB97M-V_kJ_per_mol": 38.1, "log10_of_the_rate_per_second_with_1_mol_per_L_of_etchant": {"ωB97M-V": 6.1, "PBE0-D3(BJ)": 5.3, "r²SCAN-D4": 6.4, "LC-ωPBE-D3(BJ)": 5.3, "CCSD(T)": 5.1, "ωB97M-V in C-PCM": 5.4}, "log10_of_the_dilute_rate_constant_from_the_separate_reactants_by_ωB97M-V_L_per_mol_s": 6.1}, {"celsius": 80, "barrier_by_ωB97M-V_kJ_per_mol": 49.3, "log10_of_the_rate_per_second_with_1_mol_per_L_of_etchant": {"ωB97M-V": 5.6, "PBE0-D3(BJ)": 5.5, "r²SCAN-D4": 6.5, "LC-ωPBE-D3(BJ)": 4.9, "CCSD(T)": 4.8, "ωB97M-V in C-PCM": 5.4}}], "another_path": {"mechanism": "associative: the centre takes a new group, and the bond breaks afterwards", "points": ["the reactants' complex", {"point": "held point 2", "what": "No lower saddle was found for this part, in which Si2–F7 forms. In its place this is the structure relaxed with Si2–F7 held apart, from which DFT falls to the bonded side when it's let go.", "force_left_on_that_bond_eV_per_ang": 0.1, "free_energy_at_25_C_kJ_per_mol": {"ωB97M-V": 42.1, "PBE0-D3(BJ)": 39.7, "r²SCAN-D4": 35.3, "LC-ωPBE-D3(BJ)": 45.0, "CCSD(T)": 47.0, "ωB97M-V in C-PCM": 40.2}, "energy_without_thermal_terms_by_ωB97M-V_kJ_per_mol": -23.1, "centre": "Si2", "centre's_charge": 2.06, "centre's_neighbours": [{"atoms": "Si2–O6", "group": "O(Si), which leaves", "length_ang": 1.648, "bond_order": 0.71, "charge": -1.02, "hydrogen_bonds_accepted": 1}, {"atoms": "Si2–F1", "group": "F", "length_ang": 1.578, "bond_order": 0.68, "charge": -0.55, "hydrogen_bonds_accepted": 0, "angle_from_the_leaving_atom": 116}, {"atoms": "Si2–F3", "group": "F", "length_ang": 1.578, "bond_order": 0.68, "charge": -0.55, "hydrogen_bonds_accepted": 0, "angle_from_the_leaving_atom": 116}, {"atoms": "Si2–O4", "group": "O(Si)", "length_ang": 1.648, "bond_order": 0.72, "charge": -1.04, "hydrogen_bonds_accepted": 0, "angle_from_the_leaving_atom": 91}, {"atoms": "Si2–F7", "group": "F", "length_ang": 3.277, "bond_order": 0.03, "charge": -0.64, "hydrogen_bonds_accepted": 2, "angle_from_the_leaving_atom": 82}]}, {"point": "intermediate 3", "what": "an adduct", "molecules": "Si₂H₂O₂F₃⁻ + HF + 3 H₂O", "free_energy_at_25_C_kJ_per_mol": {"ωB97M-V": -54.3, "PBE0-D3(BJ)": -55.2, "r²SCAN-D4": -61.4, "LC-ωPBE-D3(BJ)": -51.4, "CCSD(T)": -52.3, "ωB97M-V in C-PCM": -61.1}, "energy_without_thermal_terms_by_ωB97M-V_kJ_per_mol": -127.3, "centre": "Si2", "centre's_charge": 2.01, "centre's_neighbours": [{"atoms": "Si2–O6", "group": "O(Si), which leaves", "length_ang": 1.842, "bond_order": 0.47, "charge": -1.01, "hydrogen_bonds_accepted": 2}, {"atoms": "Si2–F1", "group": "F", "length_ang": 1.666, "bond_order": 0.55, "charge": -0.63, "hydrogen_bonds_accepted": 0, "angle_from_the_leaving_atom": 174}, {"atoms": "Si2–F3", "group": "F", "length_ang": 1.629, "bond_order": 0.6, "charge": -0.59, "hydrogen_bonds_accepted": 0, "angle_from_the_leaving_atom": 91}, {"atoms": "Si2–O4", "group": "O(Si)", "length_ang": 1.696, "bond_order": 0.67, "charge": -1.05, "hydrogen_bonds_accepted": 0, "angle_from_the_leaving_atom": 82}, {"atoms": "Si2–F7", "group": "F", "length_ang": 1.627, "bond_order": 0.6, "charge": -0.59, "hydrogen_bonds_accepted": 0, "angle_from_the_leaving_atom": 91}]}, {"point": "saddle 3", "what": "Between the two ends of its descents, Si2–O10 forms.", "unstable_mode_per_cm": "70i", "that_mode_mostly_changes": ["Si2–O10"], "free_energy_at_25_C_kJ_per_mol": {"ωB97M-V": -43.9, "PBE0-D3(BJ)": -38.5, "r²SCAN-D4": -48.1, "LC-ωPBE-D3(BJ)": -37.8, "CCSD(T)": -40.6, "ωB97M-V in C-PCM": -48.6}, "energy_without_thermal_terms_by_ωB97M-V_kJ_per_mol": -118.0, "centre": "Si2", "centre's_charge": 2.0, "centre's_neighbours": [{"atoms": "Si2–O6", "group": "O(Si), which leaves", "length_ang": 1.815, "bond_order": 0.5, "charge": -0.98, "hydrogen_bonds_accepted": 1}, {"atoms": "Si2–F1", "group": "F", "length_ang": 1.638, "bond_order": 0.59, "charge": -0.6, "hydrogen_bonds_accepted": 0, "angle_from_the_leaving_atom": 89}, {"atoms": "Si2–F3", "group": "F", "length_ang": 1.624, "bond_order": 0.6, "charge": -0.6, "hydrogen_bonds_accepted": 0, "angle_from_the_leaving_atom": 97}, {"atoms": "Si2–O4", "group": "O(Si)", "length_ang": 1.726, "bond_order": 0.61, "charge": -1.02, "hydrogen_bonds_accepted": 1, "angle_from_the_leaving_atom": 81}, {"atoms": "Si2–F7", "group": "F", "length_ang": 1.657, "bond_order": 0.56, "charge": -0.62, "hydrogen_bonds_accepted": 0, "angle_from_the_leaving_atom": 165}, {"atoms": "Si2–O10", "group": "OH₂", "length_ang": 3.182, "bond_order": 0.03, "charge": -0.78, "hydrogen_bonds_accepted": 1, "angle_from_the_leaving_atom": 86}]}, {"point": "intermediate 4", "what": "an adduct", "molecules": "Si₂H₄O₃F₃⁻ + HF + 2 H₂O", "free_energy_at_25_C_kJ_per_mol": {"ωB97M-V": -58.4, "PBE0-D3(BJ)": -52.0, "r²SCAN-D4": -66.5, "LC-ωPBE-D3(BJ)": -54.6, "CCSD(T)": -48.2, "ωB97M-V in C-PCM": -63.5}, "energy_without_thermal_terms_by_ωB97M-V_kJ_per_mol": -140.9, "centre": "Si2", "centre's_charge": 1.94, "centre's_neighbours": [{"atoms": "Si2–O6", "group": "O(Si), which leaves", "length_ang": 1.848, "bond_order": 0.45, "charge": -0.97, "hydrogen_bonds_accepted": 1}, {"atoms": "Si2–F1", "group": "F", "length_ang": 1.683, "bond_order": 0.53, "charge": -0.63, "hydrogen_bonds_accepted": 0, "angle_from_the_leaving_atom": 92}, {"atoms": "Si2–F3", "group": "F", "length_ang": 1.67, "bond_order": 0.54, "charge": -0.63, "hydrogen_bonds_accepted": 0, "angle_from_the_leaving_atom": 172}, {"atoms": "Si2–O4", "group": "O(Si)", "length_ang": 1.804, "bond_order": 0.51, "charge": -1.05, "hydrogen_bonds_accepted": 1, "angle_from_the_leaving_atom": 80}, {"atoms": "Si2–F8", "group": "F", "length_ang": 1.671, "bond_order": 0.54, "charge": -0.63, "hydrogen_bonds_accepted": 0, "angle_from_the_leaving_atom": 91}, {"atoms": "Si2–O10", "group": "OH₂", "length_ang": 1.913, "bond_order": 0.39, "charge": -0.71, "hydrogen_bonds_accepted": 0, "angle_from_the_leaving_atom": 90}]}, {"point": "saddle 4", "what": "Between the two ends of its descents, Si2–O6 breaks and H14 moves from F7 to O6.", "unstable_mode_per_cm": "122i", "that_mode_mostly_changes": ["Si2–O6"], "free_energy_at_25_C_kJ_per_mol": {"ωB97M-V": -52.5, "PBE0-D3(BJ)": -47.3, "r²SCAN-D4": -62.6, "LC-ωPBE-D3(BJ)": -49.9, "CCSD(T)": -39.7, "ωB97M-V in C-PCM": -54.8}, "energy_without_thermal_terms_by_ωB97M-V_kJ_per_mol": -131.4, "centre": "Si2", "centre's_charge": 1.97, "centre's_neighbours": [{"atoms": "Si2–O6", "group": "OH(Si), which leaves", "length_ang": 2.207, "bond_order": 0.24, "charge": -0.92, "hydrogen_bonds_accepted": 0}, {"atoms": "Si2–F1", "group": "F", "length_ang": 1.676, "bond_order": 0.54, "charge": -0.63, "hydrogen_bonds_accepted": 0, "angle_from_the_leaving_atom": 86}, {"atoms": "Si2–F3", "group": "F", "length_ang": 1.646, "bond_order": 0.56, "charge": -0.62, "hydrogen_bonds_accepted": 0, "angle_from_the_leaving_atom": 174}, {"atoms": "Si2–O4", "group": "O(Si)", "length_ang": 1.725, "bond_order": 0.59, "charge": -1.06, "hydrogen_bonds_accepted": 0, "angle_from_the_leaving_atom": 75}, {"atoms": "Si2–F8", "group": "F", "length_ang": 1.66, "bond_order": 0.55, "charge": -0.62, "hydrogen_bonds_accepted": 0, "angle_from_the_leaving_atom": 87}, {"atoms": "Si2–O10", "group": "OH₂", "length_ang": 1.837, "bond_order": 0.45, "charge": -0.72, "hydrogen_bonds_accepted": 0, "angle_from_the_leaving_atom": 87}], "other_changing_bonds": [{"atoms": "O6–H14", "length_ang": 1.071, "bond_order": 0.57}, {"atoms": "F7–H14", "length_ang": 1.329, "bond_order": 0.26}]}, "the products' complex"], "barrier_at_25_C_kJ_per_mol": {"ωB97M-V": 42.1, "PBE0-D3(BJ)": 39.7, "r²SCAN-D4": 35.3, "LC-ωPBE-D3(BJ)": 45.0, "CCSD(T)": 47.0, "ωB97M-V in C-PCM": 40.2}}, "net_reaction": {"about": "That bond's reaction with the neutral reagent, between separate molecules in the continuum with no explicit water, each at 1 mol/L but for water, which is pure. Against eight measured equilibria, ωB97M-V's net reactions are 28 kJ/mol (109%) too favourable for the four in which HF replaces a borate's OH, and 6 (47%) off on average for the rest. Against the NBS tables (Wagman et al., J. Phys. Chem. Ref. Data 11, Suppl. 2, 1982), ωB97M-V in SMD hydrates a lone HF 14 kJ/mol (43%) too weakly, and a water 4 kJ/mol (16%) too strongly, which by itself makes the side with HF too high.", "smiles": "F + F[Si]1(F)O[SiH2]O1 >> O[SiH2]O[Si](F)(F)F", "free_energy_at_25_C_kJ_per_mol": {"ωB97M-V": -127.2, "PBE0-D3(BJ)": -125.5, "r²SCAN-D4": -133.8, "LC-ωPBE-D3(BJ)": -125.0, "CCSD(T)": -130.4, "ωB97M-V in C-PCM": -126.9}, "energy_without_thermal_terms_by_ωB97M-V_kJ_per_mol": -160.2}, "other_saddles_or_held_points": {"about": "These are the structures' own B3LYP-D4 energies, with no thermal terms, above the reactants' complex. None is on the paths above.", "list": [{"between": ["the products' complex", "an adduct"], "is_a_saddle": true, "energy_kJ_per_mol": -101.6, "changing_bonds_ang": ["O–H 2.63"]}, {"between": ["intermediate 3", "an adduct"], "is_a_saddle": true, "energy_kJ_per_mol": -95.4, "changing_bonds_ang": ["Si–F 2.37", "F–H 1.08", "O–H 1.28"]}, {"between": ["the products' complex", "intermediate 3"], "is_a_saddle": true, "energy_kJ_per_mol": -91.0, "changing_bonds_ang": ["Si–O 2.36"]}, {"between": ["the products' complex", "a side reaction's product"], "is_a_saddle": true, "energy_kJ_per_mol": -65.1, "changing_bonds_ang": ["Si–F 2.24", "F–H 1.12", "O–H 1.23"]}, {"between": ["the reactants' complex", "intermediate 2"], "is_a_saddle": false, "energy_kJ_per_mol": 6.0, "changing_bonds_ang": ["Si–O 3.37"]}]}, "starts_in_the_search": 7013, "doubts": ["Some of these results are doubtful; see the notes after them."], "series": ["SiF₂ in a ring of O and SiH₂, in which what changes is the ring's size", "SiF₂–O in the ring SiF₂O(SiH₂O) with each etchant"], "structures_ang": {"the separate cluster": ["F 1.826 1.607 -0.235", "Si 0.409 0.951 -0.480", "F -0.317 1.888 -1.526", "O -0.450 0.629 0.884", "Si -0.450 -1.043 0.526", "O 0.440 -0.643 -0.879", "H 0.331 -1.830 1.488", "H -1.790 -1.560 0.222"], "the reactants' complex": ["F 0.900 0.807 3.270", "Si 0.420 0.776 1.760", "F 0.102 -0.743 1.481", "O -0.747 1.877 1.421", "Si 0.300 2.711 0.357", "O 1.466 1.510 0.723", "F 0.695 -1.479 -1.774", "F -0.741 0.219 -1.230", "O -1.026 -3.309 -0.619", "O -2.785 -1.107 -0.064", "O 3.002 -0.274 -0.990", "H -0.128 2.747 -1.041", "H 0.692 4.015 0.911", "H -0.046 -0.588 -1.500", "H -0.339 -2.756 -1.048", "H -1.707 -2.654 -0.360", "H -2.810 -0.877 0.876", "H -2.081 -0.534 -0.446", "H 2.626 0.425 -0.426", "H 2.208 -0.765 -1.301"], "held point 1": ["F -0.607 -2.218 2.337", "Si -0.357 -0.742 1.829", "F -1.642 -0.330 1.012", "O 1.101 -0.492 1.103", "Si 1.563 0.606 2.335", "O 0.036 0.313 3.031", "F -1.039 -0.519 -2.560", "F -2.461 1.170 -1.887", "O -0.414 2.450 -0.436", "O 1.284 0.464 -1.606", "O -0.562 -2.622 -0.956", "H 1.725 1.978 1.842", "H 2.668 0.094 3.153", "H -1.825 0.383 -2.201", "H 0.280 1.866 -0.809", "H -1.228 2.110 -0.856", "H 1.350 -0.011 -0.758", "H 0.480 0.082 -2.030", "H -0.751 -1.857 -1.548", "H 0.400 -2.725 -0.996"], "intermediate 1": ["F -1.466 1.265 1.993", "Si 0.158 0.959 1.743", "F 0.543 2.527 1.982", "O 1.859 0.470 1.506", "Si 1.817 -0.588 2.769", "O 0.218 -0.158 3.029", "F -2.189 -0.535 -3.261", "F -0.016 -1.170 -3.559", "O 1.438 -0.331 -1.557", "O -2.450 0.675 -0.962", "O -0.190 0.567 0.117", "H 2.701 -0.242 3.902", "H 1.976 -2.009 2.396", "H 1.925 -1.091 -1.201", "H -1.104 -0.858 -3.419", "H 0.523 0.186 -0.556", "H -3.113 0.189 -0.447", "H 0.912 -0.680 -2.328", "H -2.391 0.208 -1.840", "H -1.150 0.615 -0.305"], "saddle 1": ["F 3.021 0.272 0.216", "Si 1.711 1.296 -0.003", "F 2.365 1.894 -1.379", "O 1.990 2.065 1.498", "Si 0.682 3.104 1.377", "O 0.322 2.438 -0.083", "F -0.415 -3.840 -0.582", "F 1.371 -2.433 -0.322", "O -2.612 -2.345 -0.618", "O -1.727 0.083 -0.425", "O 0.671 -0.015 -0.223", "H -0.328 2.881 2.433", "H 1.080 4.528 1.336", "H 0.446 -3.171 -0.457", "H -1.827 -2.948 -0.583", "H -3.157 -2.585 0.148", "H -1.975 0.556 -1.236", "H -2.091 -0.866 -0.507", "H -0.539 0.054 -0.338", "H 1.012 -0.969 -0.254"], "intermediate 2": ["F 0.834 0.981 1.385", "Si 1.396 -0.477 0.882", "F 1.946 -0.879 2.395", "O 2.926 -0.569 0.180", "Si 2.579 -0.091 -1.379", "O 0.996 0.100 -0.957", "F -0.620 1.650 -1.705", "F -1.786 -1.844 -0.923", "O -2.632 0.355 -0.535", "O 0.284 -1.675 0.830", "O -1.985 1.072 1.999", "H 2.826 -1.161 -2.365", "H 3.263 1.160 -1.765", "H 0.123 0.954 -1.364", "H -2.148 0.389 2.668", "H -2.467 0.579 0.421", "H -2.183 -0.886 -0.751", "H -0.343 -1.713 0.079", "H -1.014 1.125 1.931", "H -1.995 0.928 -1.027"], "saddle 2": ["F -0.538 0.495 -3.074", "Si -0.303 1.022 -1.506", "F -1.012 2.516 -1.733", "O 1.345 1.547 -1.852", "Si 1.807 1.800 -0.297", "O 0.282 1.354 0.205", "F -0.726 0.861 2.276", "F 0.700 -0.887 -1.266", "O -0.529 -1.794 2.500", "O -1.646 0.210 -0.870", "O -0.264 -2.585 0.036", "H 2.874 0.907 0.202", "H 2.134 3.208 0.022", "H -0.273 1.090 1.330", "H -0.371 -2.281 1.001", "H 0.264 -1.996 3.020", "H 0.203 -1.686 -0.633", "H -2.202 -0.189 -1.553", "H -1.158 -2.786 -0.288", "H -0.587 -0.808 2.482"], "the products' complex": ["F 1.828 -0.393 1.519", "Si 1.871 1.058 0.741", "F 2.580 2.341 1.467", "O 1.179 1.221 -0.744", "Si -0.256 1.614 -1.436", "O -1.386 0.437 -1.203", "F 3.355 0.626 0.075", "F 0.416 1.468 1.552", "O -1.906 -0.081 1.374", "O -0.452 -2.168 -1.577", "O -0.311 -2.339 1.185", "H -0.039 1.685 -2.893", "H -0.734 2.905 -0.891", "H -1.114 -2.735 -1.999", "H -1.222 0.535 1.699", "H -1.683 0.263 -0.263", "H -0.848 -1.267 -1.573", "H -0.337 -2.377 0.199", "H 0.501 -1.840 1.383", "H -1.441 -0.954 1.386"], "held point 2": ["F 3.001 0.191 0.287", "Si 1.861 1.146 -0.243", "F 1.381 2.015 0.984", "O 2.319 2.036 -1.551", "Si 1.110 1.324 -2.516", "O 0.666 0.429 -1.122", "F 0.709 -0.873 2.067", "F 0.536 -2.738 0.755", "O -1.515 0.503 2.383", "O -1.998 -2.661 -0.297", "O -2.096 0.152 -0.295", "H 0.067 2.271 -2.928", "H 1.653 0.474 -3.582", "H 0.623 -1.836 1.387", "H -1.267 1.417 2.590", "H -0.656 0.012 2.312", "H -1.093 -2.760 0.069", "H -1.192 0.252 -0.647", "H -1.983 0.335 0.669", "H -2.125 -1.686 -0.321"], "intermediate 3": ["F -3.188 -1.984 -1.532", "Si -1.990 -1.143 -0.735", "F -2.034 0.066 -1.827", "O -2.859 -1.140 0.721", "Si -1.734 -0.299 1.630", "O -0.776 -0.204 0.284", "F -0.871 -2.271 -1.084", "F 2.721 -1.044 2.472", "O 1.862 -0.838 0.217", "O 2.692 1.450 -1.024", "O 0.097 2.221 -0.680", "H -1.164 -1.102 2.730", "H -2.239 1.001 2.114", "H 2.358 -0.944 1.527", "H 0.888 -0.649 0.241", "H 2.254 -0.053 -0.246", "H 2.891 1.326 -1.965", "H 1.771 1.816 -0.999", "H -0.268 1.359 -0.365", "H -0.409 2.430 -1.479"], "saddle 3": ["F -1.384 -1.262 -1.409", "Si 0.007 -0.447 -1.699", "F 0.667 -1.167 -2.997", "O 1.113 0.727 -1.085", "Si 1.864 -0.258 0.031", "O 0.825 -1.467 -0.441", "F -0.827 0.732 -2.512", "F -0.192 -3.202 0.900", "O -1.171 -1.110 2.612", "O -1.519 0.922 0.735", "O -0.041 3.072 -0.219", "H 3.278 -0.529 -0.291", "H 1.691 0.182 1.427", "H -1.076 1.769 0.500", "H -0.879 -1.877 2.088", "H -1.263 -0.385 1.957", "H -2.374 0.943 0.280", "H 0.235 -2.499 0.312", "H 0.503 2.353 -0.613", "H 0.541 3.505 0.424"], "intermediate 4": ["F -1.982 1.662 -1.517", "Si -1.334 0.605 -0.379", "F -2.445 1.056 0.783", "O -0.108 1.802 0.187", "Si 1.064 1.378 -0.891", "O 0.081 0.176 -1.488", "F 0.552 -1.919 -2.488", "F -2.226 -0.680 -0.965", "O 0.670 -2.744 0.107", "O -0.683 -0.637 0.923", "O 0.412 1.035 2.736", "H 1.389 2.421 -1.887", "H 2.301 0.860 -0.267", "H 0.334 -0.974 -2.072", "H 0.728 -2.603 -0.863", "H 1.589 -2.751 0.418", "H -0.251 -0.210 1.708", "H -0.125 -1.421 0.623", "H 0.261 1.595 1.937", "H -0.225 1.349 3.395"], "saddle 4": ["F -2.195 1.520 -1.601", "Si -1.522 0.654 -0.334", "F -2.707 1.024 0.746", "O -0.403 1.909 0.050", "Si 0.882 1.653 -0.944", "O 0.207 0.325 -1.667", "F 1.204 -1.827 -2.029", "F -2.145 -0.752 -0.959", "O 0.268 -2.720 0.168", "O -0.689 -0.447 0.878", "O 0.954 0.461 2.730", "H 1.102 2.771 -1.887", "H 2.133 1.335 -0.220", "H 0.668 -0.626 -1.839", "H -0.418 -3.380 -0.015", "H 0.652 -2.467 -0.727", "H -0.062 -0.056 1.557", "H -0.352 -1.374 0.601", "H 1.809 0.722 2.352", "H 0.612 1.272 3.141"]}, "notes_on_the_results": {"doubts": ["The highest point of the climb is held point 1, and no saddle, so the barrier is only a rough one."]}, "run_times": ["search by a learned potential (OrbMol-v2) plus a model of solvation, 2 runs (12 to 20 atoms): 333 to 1,540 s each on 16 vCPUs (AMD EPYC).", "convergence of saddles, with the descents to their ends, by B3LYP-D4 in C-PCM water, in PySCF, 11 runs (20 atoms): 215 to 948 s each on 8 vCPUs (AMD EPYC, Intel Xeon).", "relaxation of the lowest candidates by B3LYP-D4 in C-PCM water, in PySCF, 6 runs (20 atoms): 214 to 374 s each on 8 vCPUs (AMD EPYC, Intel Xeon).", "vibrations by B3LYP-D4 in C-PCM water, in PySCF, 13 runs (20 atoms): 293 to 500 s each on 16 vCPUs (AMD EPYC, Intel Xeon).", "def2-TZVPD single points in PySCF, in four functionals in SMD water, and in ωB97M-V also in C-PCM and a vacuum, 22 runs (2 to 20 atoms): 11 to 724 s each on 4 vCPUs (AMD EPYC, Intel Xeon).", "search by a learned potential (OrbMol-v2) plus a model of solvation, 3 runs (2 to 10 atoms): 11 to 271 s each on 4 vCPUs (AMD EPYC).", "relaxation of the lowest candidates by B3LYP-D4 in C-PCM water, in PySCF, 4 runs (2 to 12 atoms): 12 to 430 s each on 4 vCPUs (AMD EPYC).", "vibrations by B3LYP-D4 in C-PCM water, in PySCF, 4 runs (2 to 12 atoms): 7 to 237 s each on 4 vCPUs (AMD EPYC)."]}